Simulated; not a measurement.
{"formula": "PbSn(PO4)2", "space_group": "P2_1/c", "property": "refractive index and optical absorption", "method": {"name": "r²SCAN by independent particles, moved to HSE06's gap, without excitons, local fields, phonons or spin–orbit coupling", "program": "dft", "known_error": "In our tests on 54 crystals with direct gaps over 1.2 eV, it missed the refractive index measured below the gap by 3% on average, while Abbe numbers were about a quarter too high, and absorption near the edge was often only half the measured."}, "notes": ["If p, d or f levels of Pb form a band edge, spin–orbit coupling mixes them, which can brighten a weak or forbidden transition, though not one that parity forbids, and can shrink the spread between polarisations.", "The onsets share the error of HSE06's gap. In our tests on 56 compounds of Tl, Pb or Bi, HSE06 without spin–orbit coupling missed the measured gap by 0.5 eV on average, and was usually too wide.", "Coordinates of k are in the reciprocal axes of the conventional cell.", "The remaining notes are on the crystal's structure and ground state.", "The gap in r²SCAN is typically 20 to 30% too narrow, by our tests.", "With spin–orbit coupling a gap in r²SCAN is usually too narrow, so it needn't be nearer the real one than the gap without."], "caution": "Some of these results are doubtful; see the notes after them.", "structure": {"cell": {"a": 4.856, "b": 14.801, "c": 9.897, "beta": 116.52}, "sites": [["Pb", "4e", 0.1218, 0.0988, 0.4081], ["Sn", "4e", 0.1857, 0.1418, 0.9506], ["P", "4e", 0.1744, 0.7367, 0.8894], ["P", "4e", 0.4485, 0.5239, 0.7038], ["O", "4e", 0.021, 0.6787, 0.4173], ["O", "4e", 0.0681, 0.7336, 0.716], ["O", "4e", 0.1044, 0.5388, 0.662], ["O", "4e", 0.1081, 0.6502, 0.949], ["O", "4e", 0.3695, 0.0046, 0.627], ["O", "4e", 0.4316, 0.1091, 0.8387], ["O", "4e", 0.4698, 0.2486, 0.5365], ["O", "4e", 0.4798, 0.0617, 0.1227]], "relaxed_in": "r²SCAN", "starting_structure": "a calculated one from the Materials Project"}, "values": {"refractive_index_at_long_wavelengths": 1.78, "electronic_permittivity": 3.16, "refractive_index_at_589_nm": 1.8, "refractive_index_at_589_nm_by_polarisation": {"perpendicular to the bc plane": 1.79, "along c": 1.8, "along b": 1.81}, "birefringence_at_long_wavelengths": 0.018, "birefringence_at_589_nm": 0.019, "abbe_number": 47, "onset_of_direct_absorption_at_1_per_μm_eV": 5.96, "onset_above_band_gap_eV": 0.26, "onset_of_direct_absorption_at_10_per_μm_eV": 6.27, "direct_absorption_at_589_nm_per_μm": 0, "efficiency_of_an_ideal_solar_cell_0.5_μm_thick_by_direct_absorption_percent": 0.0}, "ground_state": {"method": "r²SCAN", "program": "dft", "energy_above_hull_meV_per_atom": 0, "magnetic_order": "none"}, "notes_on_the_results": {"notes": ["Every transition is moved up by 0.97 eV, which makes the least direct gap 5.74 eV, as in HSE06. The band gap in HSE06 is 5.70 eV, and without phonons nothing is absorbed between the two.", "The transition across r²SCAN's least direct gap, at a point near k = (0.02, 0, 0.41), is weak: its Kane energy 2|p|²/m is 0.20 eV, as a mean over polarisations. That is summed over the 2 transitions within about 0.03 eV of the lowest. The first transition at that point whose mean Kane energy is 1 eV or more lies 0.55 eV higher.", "Some polarisation reaches 1 per μm at 5.75 eV, and at 5.99 eV all of them do, a spread of 0.24 eV. The first polarisation lies along b and the last nearly perpendicular to the bc plane, 90° apart. In between, the strongest absorption falls back to 1.2 per μm, at 5.98 eV.", "Up to 13 eV, the mean ε₂, smoothed by 0.1 eV, has peaks of 3.6 at 7.9 eV and 3.7 at 12.3 eV.", "Spin–orbit coupling, which is left out, narrows the least direct gap by 0.28 eV, and may move the onsets by as much.", "The remaining notes are on the crystal's structure and ground state.", "The ground state's band edges weren't searched for again with spin–orbit coupling, so its gap with that may be too wide."]}, "run_times": {"this_property": ["HSE06 single point with band energies (48 atoms, 8 k-points, bands at 7 k-points): 40 s on 16 vCPUs (AMD EPYC).", "r²SCAN single point with independent-particle optics (48 atoms, 36 k-points, 18-point k-mesh for the optics, 310 bands, k·p interpolation between the k-points): 69 s on 16 vCPUs (Intel Xeon).", "r²SCAN single point with independent-particle optics (48 atoms, 36 k-points, 1 k-point for the optics, 88 empty bands): 35 s on 16 vCPUs (AMD EPYC).", "Together these used 38 vCPU-minutes."]}}